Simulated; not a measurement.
{"formula": "RbPaVO5", "space_group": "C2/c", "property": "magnetic ordering temperature, exchange couplings and magnons", "method": {"name": "r²SCAN fit to collinear orders' energies, with a classical Monte Carlo", "program": "The DFT code and UppASD 6.0.2", "known_error": "On insulators in our tests, it came within a quarter of the measured ordering temperature for 8 of 17, and was mostly too high."}, "notes": ["The couplings are from the energies of collinear orders, with the relaxed crystal held. 19 runs were made, in cells of up to 32 atoms. The k-meshes have 32 to 84 points.", "The Curie–Weiss temperature is much rougher than an ordering temperature, and can have the wrong sign where couplings compete.", "A coupling's neighbours are the number of such pairs that an atom of its first site has, on average.", "With the same couplings, quantum spins S would have mean-field and Curie–Weiss temperatures (S + 1)/S times as large as these classical ones.", "The values leave out spin–orbit coupling.", "The remaining notes are on the crystal's structure and ground state.", "Few compounds of Pa have been made, so a missing competing phase is likelier than usual.", "r²SCAN can choose the wrong magnetic order, or give one to a crystal that really has none."], "caution": "Some of these results are doubtful; see the notes after them.", "structure": {"cell": {"a": 7.528, "b": 10.04, "c": 8.051, "beta": 115.61}, "sites": [["Rb", "4e", 0, 0.3344, 0.25], ["Pa", "4a", 0, 0, 0], ["V", "4e", 0, 0.689, 0.25], ["O", "4e", 0, 0.0647, 0.25], ["O", "8f", 0.0789, 0.2025, 0.617], ["O", "8f", 0.1918, 0.422, 0.8888]], "relaxed_in": "r²SCAN", "starting_structure": "a calculated one from the Alexandria database"}, "values": {"curie_temperature_K": 28, "mean_field_temperature_K": 38, "curie_weiss_temperature_K": 38, "model_keeps_the_order": true, "magnon_bandwidth_meV": 34, "spin_wave_stiffness_meV_Å2": 91, "exchange_stiffness_pJ_per_m": 0.27, "mean_spins_with_what_they_induce_μB": {"V": 1.0}, "chief_couplings": [{"pair": "V–V", "distance_Å": 4.33, "neighbours": 2, "J_meV": 0.76}, {"pair": "V–V", "distance_Å": 6.27, "neighbours": 4, "J_meV": 1.67}, {"pair": "V–V", "distance_Å": 6.71, "neighbours": 2, "J_meV": 0.03}, {"pair": "V–V", "distance_Å": 7.43, "neighbours": 2, "J_meV": 0.94}, {"pair": "V–V", "distance_Å": 7.53, "neighbours": 2, "J_meV": -0.19}]}, "ground_state": {"method": "r²SCAN", "program": "dft", "energy_above_hull_meV_per_atom": 76, "magnetic_order": "ferromagnetic"}, "notes_on_the_results": {"notes": ["They are fitted to E = −Σ J e·e over pairs of unit vectors, so a positive J favours parallel spins. There are 7 couplings, out to 8.1 Å, which take in those of longer bonds. Of the couplings, 2 are too small to tell from none, and taken as none. The fit has no separate term for one bond within that reach, at 7.82 Å, so its coupling is either missing or taken in by others. The fit misses the energies by 0.03 meV per spin, where those energies span 8.6 meV per spin.", "All of one atom's couplings add up to: V +9.76 meV.", "In the model this order is stable against every small turn, so no spiral, canting or other order lies lower.", "The magnons are from linear spin-wave theory without anisotropy. Their stiffness is the geometric mean of three principal values that run from 46 to 190 meV Å².", "The remaining notes are on the crystal's structure and ground state.", "Without a U, the gap in r²SCAN of a compound with moments on an open d shell can be several times too narrow."]}, "run_times": {"this_property": ["r²SCAN single point, 19 runs (spin-polarised): from 12 s to 95 s (both of those: 32 atoms, 40 k-points) on 16 vCPUs, summing to 13 min.", "UppASD, classical Heisenberg Monte Carlo temperature scan with the model's ground state and spin waves (2 spins and 12 couplings per cell, supercells of some thousands of spins): 15 s on 16 vCPUs (Intel Xeon).", "Together these used 3.6 vCPU-hours."]}}